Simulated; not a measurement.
{"formula": "CoS2", "space_group": "Pbca", "property": "the elastic constants, and the bulk, shear and Young's moduli, in a hybrid", "method": {"name": "small strains in a hybrid, starting from the crystal as relaxed in PBE0", "program": "dft", "run_in": "PBE0", "as_run": ["The DFT code strained the relaxed crystal in PBE0. Its stresses aren't corrected for its coarse k-mesh, since r²SCAN may not hold this insulator's state."], "by_quantity": ["bulk modulus: PBE0, Hill's mean"], "in_general": "The crystal is strained slightly along each independent direction, in the hybrid that relaxed it and its own magnetic order. Each cell's atoms are relaxed on a coarse k-mesh, and r²SCAN's change of stress on a fine one corrects for that, except in a magnetic or correlated insulator, or where a strain nearly closes r²SCAN's gap. The moduli are Hill's means at 0 K. The DFT code relaxes the crystal and each strained cell's atoms, and gives the stresses. Our own scripts combine them and fit the constants."}, "notes": ["The DFT code strained the relaxed crystal in PBE0. Its stresses aren't corrected for its coarse k-mesh, since r²SCAN may not hold this insulator's state."], "structure": {"cell": {"a": 5.413, "b": 5.422, "c": 6.062}, "sites": [["Co", "4a", 0, 0, 0], ["S", "8c", 0.1117, 0.1132, 0.405]], "relaxed_in": "PBE0", "starting_structure": "a measured one from the Crystallography Open Database"}, "values": {"bulk_modulus_in_GPa": 85, "shear_modulus_in_GPa": 77, "Young's_modulus_in_GPa": 178}, "notes_on_the_results": {"notes": ["Elastic constants in GPa (atoms relaxed under strains of about 1%, x along a and y in the plane of a and b): C₁₁ = 275, C₁₂ = 34.9, C₁₃ = 37.7, C₂₂ = 293, C₂₃ = 21.7, C₃₃ = 98.9, C₄₄ = 61.1, C₅₅ = 65.0, C₆₆ = 97.4.", "A polycrystal, by Hill's mean: bulk modulus 84.9 GPa, shear modulus 77.5 GPa, Young's modulus 178 GPa, Poisson's ratio 0.15."]}, "run_times": {"this_calculation": ["PBE0 relaxation in a fixed cell for the elastic constants, 7 runs (12 atoms, 64 k-points, spin-polarised): from 69 s to 2.6 min (both of those: 4 steps) on 16 vCPUs, summing to 12 min."]}}